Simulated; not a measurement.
{"formula": "K3HgNi2F9", "space_group": "P-3m1", "property": "orbital make-up of the electronic states", "method": {"name": "r²SCAN+U (U = 2.4 eV on Ni), with Löwdin's projections of the states", "program": "our DFT code", "known_error": "In our tests on eleven compounds of Cr to Ni, VASP's U, which acts on other orbitals than our DFT code's, gave the d states 1 to 9 points more of the valence edge, in one made the lowest empty state another band's, and moved the d states' centre up by up to 0.4 eV and the anion's p down by up to 0.6 in the five where those were compared, while another choice of orbitals often changes a share by 10 to 60% of itself."}, "notes": ["Our DFT code projects the states on free atoms' orbitals, made orthogonal by Löwdin's method, and our own script averages over energy, so counts and shares are approximate.", "A shell's centre is the mean energy of the middle 80% of its filled states, over all its element's atoms, and its marks are the means around their 10% and 90% points. Its count includes its share of the bonds, so a formally empty shell has one too.", "What a shell has below the lowest energy that is counted, as in the 2s bands of N, O and F, is left out, so its count can be short.", "Energies are from the valence-band top, and states are counted down to −12 eV, or −17 for K 3p and Hg 5d. A shell may have gaps between its marks, so its centre is a mean and needn't be a level. Weight in a distant band can pull a mark far out, and the centre too.", "The U lowers the filled states of the shell that it acts on and raises the empty ones, so these figures depend on its size.", "The shares of the highest filled and the lowest empty state are means over any states that are degenerate with them. Those within 0.3 eV can differ, since a flatter band nearby can outweigh that state.", "These states are calculated without spin–orbit coupling, which would split Hg 5d.", "The remaining notes are on the crystal's structure and ground state.", "In our tests on five chlorides and bromides, the gap in r²SCAN with a U was up to 1.5 eV too narrow. We have tested no fluoride, whose gap may be several eV too narrow.", "r²SCAN+U can choose the wrong magnetic order, or give one to a crystal that really has none."], "caution": "Some of these results are doubtful; see the notes after them.", "structure": {"cell": {"a": 5.848, "c": 7.369}, "sites": [["K", "1a", 0, 0, 0], ["K", "2d", "1/3", "2/3", 0.3155], ["Hg", "1b", 0, 0, 0.5], ["Ni", "2d", "1/3", "2/3", 0.8484], ["F", "3e", 0.5, 0, 0], ["F", "6i", 0.175, 0.825, 0.6902]], "relaxed_in": "r²SCAN+U (U = 2.4 eV on Ni)", "starting_structure": "a calculated one from the Alexandria database"}, "values": {"filled_shells": {"K 3p": {"electrons_per_atom": 6.0, "centre_eV": -11.05, "lower_mark_eV": -11.2, "upper_mark_eV": -10.8}, "Hg 5d": {"electrons_per_atom": 9.9, "centre_eV": -4.09, "lower_mark_eV": -5.7, "upper_mark_eV": -1.3}, "Ni 3d": {"electrons_per_atom": 8.1, "centre_eV": -1.59, "lower_mark_eV": -4.4, "upper_mark_eV": -0.2}, "F 2p": {"electrons_per_atom": 5.8, "centre_eV": -2.67, "lower_mark_eV": -4.8, "upper_mark_eV": -1.1}}, "shares_within_0.3_eV_of_the_valence_band_top_percent": {"Ni 3d": 61, "F 2p": 33, "Hg 5d": 5, "the rest": 1}, "shares_within_0.3_eV_of_the_conduction_band_bottom_percent": {"F 2p": 13, "Ni 3d": 1, "the rest": 85}, "shares_of_the_highest_filled_state_percent": {"F 2p": 58, "Ni 3d": 25, "Hg 5d": 16, "the rest": 1}, "shares_of_the_lowest_empty_state_percent": {"F 2p": 10, "the rest": 90}}, "ground_state": {"method": "r²SCAN+U", "program": "our DFT code", "energy_above_hull_meV_per_atom": 24, "magnetic_order": "antiferromagnetic"}, "notes_on_the_results": {"notes": ["The highest energy at which K 3p holds most of the states is −10.76 eV, and the next band begins 4.80 eV above that.", "The rest of the states lies in shells that aren't named, such as most elements' outer s, or in no orbital, as between the atoms. At the conduction-band bottom it is so large that the named shells are a poor description. Most metals' empty p shells aren't projected on, so their neighbours' counts and shares take in part of that weight."]}, "run_times": {"this_property": ["Our DFT code, r²SCAN+U single point with density of states (15 atoms, 100 k-points, 968-point k-mesh for the density of states, spin-polarised): 96 s on 16 vCPUs (Intel Xeon)."]}}